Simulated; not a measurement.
{"formula": "Au2PdSn", "space_group": "I-4m2", "property": "electric field gradients and quadrupole couplings", "method": {"name": "r²SCAN", "program": "our DFT code", "known_error": "These runs use's own PAW data, which differ from the ground state's."}, "notes": ["The gradients are for atoms at rest. Vzz is the tensor's principal value of largest size. A coupling is the size of eQVzz/h, for the isotope's tabulated quadrupole moment Q (Stone, IAEA, INDC(NDS)-0833, 2021). A site's number counts its element's sites in the structure's order.", "Spin–orbit coupling is left out, which can move the gradients at and beside Au and Sn. In our tests it moved some heavy elements' by next to nothing, and Bi's in Bi₂Se₃ by over half."], "caution": "Some of these results are doubtful; see the notes after them.", "values": {"sites": {"Au1": {"Vzz_1e21_V_per_m2": 7.5, "asymmetry": 0.0, "Vzz_axis": "along c", "isotope": "197Au", "quadrupole_coupling_size_MHz": 99.2, "highest_NQR_line_MHz": 49.6}, "Au2": {"Vzz_1e21_V_per_m2": -13.7, "asymmetry": 0.0, "Vzz_axis": "along c", "isotope": "197Au", "quadrupole_coupling_size_MHz": 181, "highest_NQR_line_MHz": 90.5}, "Pd": {"Vzz_1e21_V_per_m2": 1.84, "asymmetry": 0.0, "isotope": "105Pd", "quadrupole_coupling_size_MHz": 29.4, "highest_NQR_line_MHz": 8.82}, "Sn": {"Vzz_1e21_V_per_m2": -1.34, "asymmetry": 0.0}}}, "structure": {"cell": {"a": 4.119, "c": 8.41}, "sites": [["Au", "2a", 0, 0, 0], ["Au", "2c", 0, 0.5, 0.25], ["Pd", "2b", 0, 0, 0.5], ["Sn", "2d", 0, 0.5, 0.75]], "relaxed_in": "r²SCAN", "starting_structure": "a calculated one from the Alexandria database"}, "ground_state": {"method": "r²SCAN", "program": "our DFT code", "energy_above_hull_meV_per_atom": 85, "magnetic_order": "none"}, "notes_on_the_results": {"notes": ["By Löwdin's projections in our DFT code, Au1's d orbitals hold 9.71 electrons, and dxy + dx²−y² − (dxz + dyz)/2 − dz² is +0.02, with z along the axis of Vzz; Au2's d orbitals hold 9.71 electrons, and dxy + dx²−y² − (dxz + dyz)/2 − dz² is −0.05, with z along the axis of Vzz. These counts move charge from anions to cations, so they compare only between sites with like neighbours, and to about 0.03 electron. A positive imbalance makes Vzz more positive, but uneven p orbitals, which aren't counted, often outweigh it.", "The gradient at Pd is what is left of large parts that cancel. In our repeats of gradients over 0.3 × 10²¹ V/m² that passed our other checks, our DFT code's and VASP's sizes differed by over a quarter at 3 of 36 sites of Pd.", "The gradient at Au1 and Au2 is less sure than the known error says. Those of linear gold(I) were 11 to 38% too small, and those of square-planar gold(III) up to 1.9 mm/s off, most of all where the measured one is near zero.", "At Pd and Sn, a coarser mesh of k-points may change the gradient by up to a quarter, or by 0.04 × 10²¹ V/m² where it is small.", "The remaining notes are on the crystal's structure and ground state.", "The crystal's relaxation moved far from the starting structure."]}, "run_times": {"this_property": ["Our DFT code, r²SCAN single point with electric field gradients (4 atoms, 16,000 k-points): 3.0 min on 4 vCPUs (Intel Xeon).", "Our DFT code, r²SCAN single point with electric field gradients on a coarser k-mesh as a check (4 atoms, 5,488 k-points): 94 s on 4 vCPUs (Intel Xeon).", "Our DFT code, r²SCAN single point (4 atoms, 3,200 k-points): 77 s on 4 vCPUs (Intel Xeon).", "Together these used 23 vCPU-minutes."]}}